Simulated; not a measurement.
{"formula": "K2CuMnSe4", "space_group": "Fddd", "property": "magnetic ground state among collinear orders", "method": {"name": "r²SCAN+rVV10", "program": "dft", "known_error": "On metals of V to Ni other than oxides and halides in our tests, it told rightly whether a magnet has a net moment or is an antiferromagnet in 82 of 96, made strong magnets' net moments 14% too large on average, and gave moments to 13 of 22 that have no magnetic order. Its competing phases and elements may have used any of our builds. Put on one zero, their energies agreed within 0.13 meV per atom in nine of ten, but about one magnetic run in fifty ended in another state."}, "notes": ["The moments are spins alone, and a site's is that within a sphere whose radius is about 0.4 of its atom's shortest bond.", "The polarisation is averaged over about 0.1 eV.", "r²SCAN+rVV10 can give a metal moments that are too large, or that the real one lacks, and can choose the wrong order."], "caution": "Some of these results are doubtful; see the notes after them.", "structure": {"origin_choice": 2, "cell": {"a": 5.722, "b": 12.934, "c": 22.575}, "sites": [["K", "16g", 0.125, 0.125, 0.4425], ["Cu", "8a", 0.125, 0.125, 0.125], ["Mn", "8b", 0.125, 0.125, 0.625], ["Se", "32h", 0.1088, 0.2743, 0.9331]], "relaxed_in": "r²SCAN+rVV10", "starting_structure": "a calculated one from the Alexandria database"}, "values": {"magnetic_order": "ferromagnetic", "kind_of_order_is_decided_in_this_method": false, "net_moment_μB_per_formula_unit": 2.0, "magnetisation_T": 0.11, "site_moments_μB": {"Cu": -0.14, "Mn": 2.53, "Se": -0.09}, "spin_polarisation_at_fermi_level_percent": 100, "whole_band_gap_of_the_insulating_spin_eV": 1.64, "list_of_orders": [{"order": "parallel spins", "energy_meV_per_magnetic_atom": 0}, {"order": "spins opposed in none of the Mn–Mn pairs at 5.72 Å, half at 6.66 Å and none at 7.07 Å", "energy_meV_per_magnetic_atom": 1.2}, {"order": "spins opposed in none of the Mn–Mn pairs at 5.72 Å, all at 6.66 Å and none at 7.07 Å", "energy_meV_per_magnetic_atom": 2.1}, {"order": "spins opposed in none of the Mn–Mn pairs at 5.72 Å, half at 6.66 Å and all at 7.07 Å", "energy_meV_per_magnetic_atom": 6.6}, {"order": "spins opposed in all of the Mn–Mn pairs at 5.72 Å, 3/4 at 6.66 Å and half at 7.07 Å", "energy_meV_per_magnetic_atom": 15.7}]}, "ground_state": {"method": "r²SCAN+rVV10", "program": "dft", "energy_above_hull_meV_per_atom": 62}, "notes_on_the_results": {"notes": ["By their coarse meshes of k-points, the list's energies can be several meV off.", "The magnetic order is undecided, since the lowest states are too close to rank with confidence. One of them has opposed spins and no net moment, and the values are for another.", "This is the lowest state found from 12 collinear starts. The list's distances and energies, per Mn, are from rougher runs with fewer k-points, on the structure relaxed from parallel spins. With the full k-points, and relaxed only where that promised a gain, the best other state lies 1.6 meV per Mn higher. The list leaves out further states, from +16.4 up.", "It is a half-metal, with its gap in the minority spin.", "The ground state's bands, in r²SCAN+rVV10, touch or overlap only slightly, and that functional can close a real gap."]}}